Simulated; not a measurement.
{"formula": "Ti6AuZn5", "space_group": "Cmmm", "property": "plasma frequency and Fermi velocity", "method": {"name": "r²SCAN", "program": "The DFT code and BoltzTraP2 26.3.1", "known_error": "In our tests on 28 metals, its plasma frequencies missed the measured ones by 13% in the median and were mostly too high, most of all in the magnets Fe and FeSn, at 1.7 and 2.6 times the measured."}, "notes": ["BoltzTraP2 interpolated the bands from 1748 irreducible k-points. The sums over the Fermi surface are at 300 K, without spin–orbit coupling. The plasma frequency is Drude's, unscreened. All electrons are taken to have one mean free path λ, which isn't calculated. Correlations that make electrons heavier are left out.", "These are the figures of the magnetic order that is given, and can change much with that order.", "The remaining notes are on the crystal's structure and ground state.", "r²SCAN can give a metal moments that are too large, or that the real one lacks, and can choose the wrong order."], "caution": "The crystal's structure or ground state is in some doubt; see the notes after the results.", "structure": {"cell": {"a": 3.979, "b": 11.967, "c": 7.869}, "sites": [["Ti", "4k", 0, 0, 0.2541], ["Ti", "8n", 0, 0.3324, 0.2534], ["Au", "2b", 0.5, 0, 0], ["Zn", "2c", 0.5, 0, 0.5], ["Zn", "4i", 0, 0.1662, 0], ["Zn", "4j", 0, 0.1666, 0.5]], "relaxed_in": "r²SCAN", "starting_structure": "a calculated one from the Alexandria database"}, "values": {"plasma_frequency_eV": 3.87, "rms_fermi_velocity_1e5_m_per_s": 4.22, "resistivity_times_mean_free_path_1e-16_ohm_m2": 14.6, "lowest_plasma_frequency_eV": 2.67, "highest_plasma_frequency_eV": 4.82, "resistivity_times_mean_free_path_along_best_axis_1e-16_ohm_m2": 9.32, "resistivity_times_mean_free_path_along_worst_axis_1e-16_ohm_m2": 30.8}, "ground_state": {"method": "r²SCAN", "program": "dft", "energy_above_hull_meV_per_atom": 18, "magnetic_order": "antiferromagnetic"}, "notes_on_the_results": {"notes": ["The plasma frequency is 4.82 eV along a, 3.81 along b and 2.67 along c, with a root mean square of 3.87. On their own k-mesh, these sums have 0.50 states per eV and atom at the Fermi level.", "The resistivity times λ is 9.32 × 10⁻¹⁶ Ω m² along a, 15.4 along b and 30.8 along c, with a harmonic mean of 14.6.", "The remaining notes are on the crystal's structure and ground state.", "The crystal's relaxation moved far from the starting structure."]}, "run_times": {"this_property": ["r²SCAN single point with band energies, 13 runs (24 atoms, 288 k-points, spin-polarised): from 70 s (bands at 114 k-points) to 9.2 min (bands at 437 k-points) on 16 vCPUs, summing to 39 min.", "BoltzTraP2, band interpolation and Boltzmann transport, 5 runs (24 atoms, 32 bands): from 5 s (283 irreducible k-points) to 29 s (1,748 irreducible k-points) on 4 vCPUs (AMD EPYC), summing to 58 s.", "Together these used 10 vCPU-hours."]}}